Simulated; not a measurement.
{"formula": "CaGa2Br4", "space_group": "C2/m", "property": "relaxed structure and formation energy", "method": {"name": "r²SCAN+rVV10", "program": "dft"}, "notes": ["The hull is built from a list of measured and predicted phases of these elements, in the same method. Most of those were relaxed by a learned potential and then loosely by DFT, which in a few left the potential's cell as it was.", "A label such as Br1 counts that element's sites, in the structure's order.", "The formation energy is relative to fcc Ca, α-Ga and solid Br₂.", "Our list of phases has no other structure of this formula, so none was compared.", "The gap of a halide in r²SCAN+rVV10 is typically 25 to 35% too narrow, by our tests."], "caution": "Some of these results are doubtful; see the notes after them.", "values": {"formation_energy_eV_per_atom": -1.242, "energy_above_hull_meV_per_atom": 103, "cohesive_energy_eV_per_atom": 3.27, "band_gap_eV": 2.42, "gap_is_direct": true, "least_direct_gap_eV": 2.42, "density_g_per_cm3": 4.02, "volume_Å3_per_atom": 29.45, "magnetic_order": "none", "dimensions_of_bonding": 3, "is_polar": false, "nearest_neighbours_Å": {"Ca–Br": 2.88, "Ga–Br": 2.92}, "neighbours": {"Ca": "6 Br (4 at 2.88 and 2 at 2.93 Å) [CaBr₆ octahedron, angles 83 to 97°]", "Ga": "5 Br (1 at 2.92, 2 at 2.97 and 2 at 3.19 Å) and 1 Ga at 3.01 Å", "Br1": "3 Ga (1 at 2.92 and 2 at 2.97 Å) and 1 Ca at 2.93 Å", "Br2": "2 Ca at 2.88 Å (95° apart) and 2 Ga at 3.19 Å"}, "shortest_distances_of_other_pairs_Å": {"Ca–Ga": 3.83}, "lowest_mixture_of_other_formulas": [{"formula": "GaBr2", "space_group": "C2/m", "share_of_atoms": 0.429, "formation_energy_eV_per_atom": -0.838, "structure_is_from": "Alexandria"}, {"formula": "CaBr2", "space_group": "R-3m", "share_of_atoms": 0.429, "formation_energy_eV_per_atom": -2.298, "structure_is_from": "Alexandria"}, {"formula": "Ga", "share_of_atoms": 0.143}], "energy_above_that_mixture_meV_per_atom": 103}, "structure": {"cell": {"a": 12.134, "b": 4.252, "c": 9.62, "beta": 123.83}, "sites": [["Ca", "2a", 0, 0, 0], ["Ga", "4i", 0.3506, 0, 0.3991], ["Br", "4i", 0.0912, 0, 0.3532], ["Br", "4i", 0.3094, 0, -0.1051]], "relaxed_in": "r²SCAN+rVV10", "before_relaxation": {"source": "a calculated one from the Alexandria database", "space_group": "C2/m", "cell": {"a": 16.324, "b": 4.287, "c": 8.145, "beta": 119.42}, "sites": [["Ca", "2a", 0, 0, 0], ["Ga", "4i", 0.2807, 0, 0.3022], ["Br", "4i", 0.1271, 0, 0.4092], ["Br", "4i", 0.3831, 0, 0.0202]]}}, "notes_on_the_results": {"notes": ["DFT reaches this structure both by itself and after a learned potential has taken the relaxation's first steps. No distortion of lower symmetry was looked for, except any that an order of spins or orbitals brings, so the crystal may be unstable against one.", "The crystal's relaxation moved far from the starting structure.", "Through its 6 Br, Ca shares faces with 2 Ga, edges with 2 Ca, and corners with 8 Ga. Through its 5 Br, Ga shares a face with 1 Ca, edges with 4 Ga, and corners with 4 Ca.", "The CaBr₂ in the mixture lies 7 meV per atom below a measured form, which is in space group Pnnm (COD 4031227).", "No moments survive from a start with parallel spins.", "The band gap is direct, at the zone-boundary point k = (1, 0, 0). Here k is in the reciprocal axes of the conventional cell."], "on_the_method": {"known_error": "On compounds with a large volume per atom in our tests, it missed measured formation enthalpies by 0.06 eV per atom and volumes by 1.7% on average. Its competing phases and elements may have used any of our builds. Put on one zero, their energies agreed within 0.13 meV per atom in nine of ten, but about one magnetic run in fifty ended in another state."}}, "run_times": {"relaxation_and_ground_state": ["The learned potential PET-MAD, first guess at the structure, which DFT may not use (7 atoms): 13 s on 4 vCPUs (AMD EPYC).", "r²SCAN+rVV10 single point, 2 runs (7 atoms, 48 k-points, spin-polarised): 11 to 18 s each on 4 vCPUs (Intel Xeon).", "r²SCAN+rVV10 relaxation, 4 runs (7 atoms): from 11 s (30 k-points, 3 steps) to 28 s (48 k-points, 11 steps) on 4 vCPUs (Intel Xeon), summing to 81 s.", "r²SCAN+rVV10 relaxation (7 atoms, 200 k-points, 5 steps): 9 s on 16 vCPUs (Intel Xeon).", "r²SCAN+rVV10 single point with band energies (7 atoms, 48 k-points, bands at 105 k-points): 7 s on 16 vCPUs (Intel Xeon).", "r²SCAN+rVV10 single point with band energies (7 atoms, 48 k-points, bands at 21 k-points): 13 s on 4 vCPUs (Intel Xeon).", "Together these used 13 vCPU-minutes."]}}